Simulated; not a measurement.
{"formula": "Mg2Ag3In", "space_group": "Cmmm", "property": "Bader charges", "method": {"name": "r²SCAN, with Bader's analysis of the density", "program": "our DFT code", "known_error": "In our tests on over 100 crystals, our DFT code's and VASP's mean charges of an element differed by 0.01 e in the median, and by about 0.3 e at most, in perchlorates, where our DFT code's match a calculation with all the electrons."}, "notes": ["Sites are numbered by element in the order of the structure's list, and are given only where an element's atoms differ by 0.05 e or more.", "A Bader charge is not an oxidation state: in a salt it's usually smaller, and in an alloy it also counts how the atoms share the space.", "Our own script averages the atoms' charges, and gives any maximum of the density on a bond between two like atoms of a non-metal or metalloid to those atoms.", "Electrons between the atoms, as in an electride, count as an atom's unless the density has a maximum there."], "caution": "The crystal's structure or ground state is in some doubt; see the notes after the results.", "structure": {"cell": {"a": 4.705, "b": 14.149, "c": 6.684}, "sites": [["Mg", "2a", 0, 0, 0], ["Mg", "2d", 0, 0, 0.5], ["Mg", "4i", 0, 0.3337, 0], ["Ag", "4l", 0, 0.5, 0.2369], ["Ag", "8n", 0, 0.1661, 0.2399], ["In", "4j", 0, 0.3373, 0.5]], "relaxed_in": "r²SCAN", "starting_structure": "a calculated one from the Alexandria database"}, "values": {"mean_charges_e": {"Mg": 1.57, "Ag": -1.08, "In": 0.11}, "charges_of_unlike_sites_e": {"Ag1": -1.17, "Ag2": -1.04}, "mean_basin_volumes_Å3": {"Mg": 6.2, "Ag": 25.9, "In": 21.2}}, "ground_state": {"method": "r²SCAN", "program": "our DFT code", "energy_above_hull_meV_per_atom": 13, "magnetic_order": "none"}, "notes_on_the_results": {"notes": ["The remaining notes are on the crystal's structure and ground state.", "Another structure of this formula, one built by analogy with a form of Y₃Mg₂In, in space group P-3m1, lies 12 meV per atom below the crystal."]}, "run_times": {"this_property": ["Our DFT code, r²SCAN single point with Bader charges (12 atoms, 384 k-points): 40 s on 4 vCPUs (AMD EPYC)."]}}